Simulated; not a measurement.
{"formula": "SbAsO3", "space_group": "P2_1/c", "property": "one free layer's structure and bands, and the energy to peel it off the crystal", "method": {"name": "r²SCAN+rVV10, with HSE06 for the gap that is marked so", "program": "dft", "known_error": "In our tests its exfoliation energies lay within the wide scatter of measurements for three crystals and 35% under the one measurement for a fourth, the gaps of 11 monolayers were on average a fifth narrower than tunnelling spectra give on a substrate (which itself narrows them), and the ionisation energies of three dichalcogenides were within 0.15 eV of the usual values on a substrate, so that with the narrow gaps their affinities came out 0.4 to 0.6 eV too large, while wide-gap BN's ionisation energy was 1.5 eV too small. Those tests were all without HSE06."}, "notes": ["Here k is in the reciprocal vectors of the layer's cell.", "The layer's other figures leave out spin–orbit coupling.", "The layer was relaxed with about 14 Å of vacuum between its images, keeping its symmetry, and wasn't tested for distortions or unstable vibrations. Its cell is converged to about 0.3% by its stress, with any steps made between relaxations in fixed cells.", "The space group and the ground state are the bulk crystal's, as are the sizes of the errors in the later notes, though their warnings about the method hold for the layer too.", "The remaining notes are on the crystal's structure and ground state.", "The gap in r²SCAN+rVV10 is typically 20 to 30% too narrow, by our tests."], "caution": "Some of these results are doubtful; see the notes after them.", "structure": {"free_layer": {"layer_group_in_its_standard_setting": "p11a", "cell": {"a": 4.522, "b": 5.356, "gamma": 93.49}, "columns": ["element", "x", "y", "height_Å"], "atoms": [["Sb", 0.9819, 0.1747, -1.336], ["Sb", 0.4819, 0.6747, 1.336], ["As", 0.4728, 0.7459, -2.064], ["As", 0.9728, 0.2459, 2.064], ["O", 0.8581, 0.8299, -1.961], ["O", 0.3915, 0.0505, -1.478], ["O", 0.4272, 0.5705, -0.55], ["O", 0.9272, 0.0705, 0.55], ["O", 0.8915, 0.5505, 1.478], ["O", 0.3581, 0.3299, 1.961]], "relaxed_in": "r²SCAN+rVV10"}, "bulk_crystal": {"cell": {"a": 4.553, "b": 13, "c": 6.735, "beta": 127.26}, "sites": [["Sb", "4e", 0.1846, 0.1444, 0.1772], ["As", "4e", 0.2801, 0.094, 0.7442], ["O", "4e", 0.0162, 0.5935, 0.6658], ["O", "4e", 0.1369, 0.2102, 0.5687], ["O", "4e", 0.3452, 0.6396, 0.4526]], "relaxed_in": "r²SCAN+rVV10", "starting_structure": "a measured one from the Crystallography Open Database"}}, "values": {"exfoliation_energy_meV_per_Å2": 23.7, "exfoliation_energy_meV_per_atom": 58, "layer_band_gap_eV": 4.49, "layer_gap_is_direct": null, "layer_least_direct_gap_eV": 4.58, "layer_least_direct_gap_at": "a point near k = (0.36, −0.43)", "layer_band_gap_hse06_eV": 5.21, "layer_band_gap_with_spin_orbit_eV": 4.39, "layer_ionisation_energy_eV": 6.26, "layer_electron_affinity_eV": 1.78, "layer_magnetic_order": "none", "layer_thickness_between_outermost_nuclei_Å": 4.13, "layer_strain_when_freed_percent": {"least": -1.8, "greatest": 0.9}, "layer_spacing_in_the_crystal_Å": 6.5, "shortest_contact_between_layers_Å": 3.18}, "ground_state": {"method": "r²SCAN+rVV10", "program": "dft", "energy_above_hull_meV_per_atom": 0, "magnetic_order": "none"}, "notes_on_the_results": {"notes": ["The layer's gap comes out indirect, with its valence top at Γ and its conduction bottom at a point near k = (0.43, −0.51), but by under 0.1 eV, too little for the method to settle.", "In HSE06, by the DFT code, at the same positions and without spin–orbit coupling, the layer's gap is 5.21 eV, indirect by 0.14 eV. The crystal's gap in HSE06 is 4.50 eV.", "In the DFT code's r²SCAN+rVV10, the layer's gap is 4.39 eV with spin–orbit coupling and 4.49 eV without.", "The shortest contact between the crystal's layers is Sb–O, which may be partly a chemical bond, unlike those in the van der Waals crystals of our tests."]}, "run_times": {"this_property": ["r²SCAN+rVV10 single point, 10 runs (20 atoms, 75 k-points): 8 to 12 s each on 16 vCPUs (AMD EPYC), summing to 96 s.", "r²SCAN+rVV10 single point, 3 runs (10 atoms, cell with vacuum): from 9 s (25 k-points) to 15 s (16 k-points) on 4 vCPUs, summing to 37 s.", "r²SCAN+rVV10 relaxation in a fixed cell, 5 runs (10 atoms, 25 k-points, cell with vacuum): from 9 s (5 steps) to 15 s (7 steps) on 16 vCPUs (AMD EPYC), summing to 53 s.", "r²SCAN+rVV10 single point with band energies, 6 runs (10 atoms, cell with vacuum): from 10 s (20 k-points, bands at 30 k-points) to 18 s (25 k-points, bands at 62 k-points) on 16 vCPUs (AMD EPYC), summing to 77 s.", "HSE06 single point with band energies, 2 runs: 22 s (20 atoms, 16 k-points, bands at 3 k-points) and 38 s (10 atoms, 15 k-points, bands at 6 k-points, cell with vacuum) on 16 vCPUs (AMD EPYC).", "r²SCAN+rVV10+SOC single point with band energies (10 atoms, 16 k-points, bands at 14 k-points, cell with vacuum): 14 s on 16 vCPUs (AMD EPYC).", "Together these used 82 vCPU-minutes."]}}